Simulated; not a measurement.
{"formula": "Sr2BiTiO6", "space_group": "R-3", "property": "relaxed structure and formation energy", "method": {"name": "r²SCAN", "program": "dft", "known_error": "On oxides and halides in our tests, it missed measured formation enthalpies by 0.07 eV per atom and volumes by 1% on average. Its competing phases and elements may have used any of our builds. Put on one zero, their energies agreed within 0.13 meV per atom in nine of ten, but about one magnetic run in fifty ended in another state."}, "notes": ["A learned potential took the relaxation's first steps, and DFT finished it. No distortion of lower symmetry was looked for, except any that an order of spins or orbitals brings, so the crystal may be unstable against one.", "The values with spin–orbit coupling rest on a further run, with no atom moved. All the others leave it out. In our tests on four compounds of Pb, formation energies lay 0.12 eV per atom below measured enthalpies on average without the coupling, and 0.03 below with it.", "The hull is built from a list of measured and predicted phases of these elements, in the same method. Most of those were relaxed by a learned potential and then loosely by DFT, which in a few left the potential's cell as it was.", "In our tests the cohesive energies of 22 transition metals missed by 0.4 eV per atom on average, and a compound carries its elements' errors in proportion.", "Without spin–orbit coupling, which lowers free atoms of Tl, Pb, Bi and Po, the cohesive energy is too high.", "The states at the Fermi level are averaged over about 0.1 eV.", "Through its 9 O, Sr shares faces with 1 Bi and 1 Ti, edges with 6 Sr, 3 Bi and 3 Ti, and corners with 6 Sr. Through its 6 O, Bi shares faces with 2 Sr, edges with 6 Sr, and corners with 6 Ti. Through its 6 O, Ti shares faces with 2 Sr, edges with 6 Sr, and corners with 6 Bi."], "structure": {"cell": {"a": 5.831, "c": 13.958}, "sites": [["Sr", "6c", 0, 0, 0.2537], ["Bi", "3a", 0, 0, 0], ["Ti", "3b", 0, 0, 0.5], ["O", "18f", 0.0235, 0.4417, 0.247]], "relaxed_in": "r²SCAN", "before_relaxation": {"source": "a calculated one from the Alexandria database", "space_group": "R-3", "cell": {"a": 5.899, "c": 14.113}, "sites": [["Sr", "6c", 0, 0, 0.2548], ["Bi", "3a", 0, 0, 0], ["Ti", "3b", 0, 0, 0.5], ["O", "18f", 0.0252, 0.4391, 0.2469]]}}, "values": {"formation_energy_eV_per_atom": -2.633, "energy_above_hull_meV_per_atom": 91, "cohesive_energy_eV_per_atom": 5.39, "band_gap_eV": 0.0, "states_at_fermi_level_per_eV_per_atom": 0.23, "unenhanced_sommerfeld_coefficient_mJ_per_K2_per_mol_of_atoms": 0.54, "density_g_per_cm3": 6.4, "volume_Å3_per_atom": 13.7, "magnetic_order": "none", "formation_energy_with_spin_orbit_eV_per_atom": -2.584, "band_gap_with_spin_orbit_eV": 0.0, "states_at_fermi_level_with_spin_orbit_per_eV_per_atom": 0.23, "dimensions_of_bonding": 3, "is_polar": false, "nearest_neighbours_Å": {"Ti–O": 1.97, "Bi–O": 2.21, "Sr–O": 2.51}, "neighbours": {"Sr": "9 O (3 at 2.51, 3 at 2.83 and 3 at 2.98 Å) [3 more O at 3.33 Å]", "Bi": "6 O at 2.21 Å [BiO₆ octahedron]", "Ti": "6 O at 1.97 Å [TiO₆ octahedron]", "O": "1 Ti at 1.97 Å, 1 Bi at 2.21 Å (Ti–O–Bi 157°) and 3 Sr (1 at 2.51, 1 at 2.83 and 1 at 2.98 Å)"}, "shortest_distances_of_other_pairs_Å": {"Sr–Ti": 3.44, "Sr–Bi": 3.54}, "lowest_mixture_of_other_formulas": [{"formula": "SrBiO3", "space_group": "P2_1/c", "share_of_atoms": 0.5, "formation_energy_eV_per_atom": -1.995, "structure_is_from": "the Materials Project"}, {"formula": "SrTiO3", "space_group": "I4/mcm", "share_of_atoms": 0.5, "formation_energy_eV_per_atom": -3.454, "structure_is_from": "the Materials Project"}], "energy_above_that_mixture_meV_per_atom": 91}, "notes_on_the_results": {"notes": ["The formation energy is relative to fcc Sr (ferromagnetic in r²SCAN, unlike the real metal; the moments lower that metal by about 8 meV per Sr atom), rhombohedral Bi, ω-Ti (lower in r²SCAN than its usual form) and O₂ molecules.", "Another structure of this formula, one from the Materials Project in space group Fm-3m, lies 46 meV per atom above the crystal.", "No lower state came from starting with parallel spins."]}, "run_times": {"relaxation_and_ground_state": ["The learned potential PET-MAD, first guess at the structure, which DFT may not use (10 atoms): 23 s on 4 vCPUs (AMD EPYC).", "r²SCAN single point, 4 runs (10 atoms): from 10 s (4×4×4 k-mesh, spin-polarised) to 21 s (5×5×5 k-mesh, spin-polarised, light settings) on 4 vCPUs, summing to 64 s.", "r²SCAN single point (10 atoms, 9×9×9 k-mesh): 5 s on 16 vCPUs (AMD EPYC).", "r²SCAN relaxation (10 atoms, 7×7×7 k-mesh, 4 steps): 8 s on 16 vCPUs (AMD EPYC).", "r²SCAN single point with band energies (10 atoms, 7×7×7 k-mesh, bands at 294 k-points): 7 s on 16 vCPUs (AMD EPYC).", "r²SCAN single point with density of states (10 atoms, 5×5×5 k-mesh, 10×10×10 k-mesh for the density of states): 10 s on 16 vCPUs (AMD EPYC).", "r²SCAN+SOC single point with density of states (10 atoms, 5×5×5 k-mesh, 10×10×10 k-mesh for the density of states): 16 s on 16 vCPUs (AMD EPYC).", "Together these used 18 vCPU-minutes."]}}